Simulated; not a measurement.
{"formula": "CaPdCuGe2", "space_group": "I-4m2", "property": "Bader charges", "method": {"name": "r²SCAN, with Bader's analysis of the density", "program": "our DFT code", "known_error": "In our tests on over 100 crystals, our DFT code's and VASP's mean charges of an element differed by 0.01 e in the median, and by about 0.3 e at most, in perchlorates, where our DFT code's match a calculation with all the electrons."}, "notes": ["A Bader charge is not an oxidation state: in a salt it's usually smaller, and in an alloy it also counts how the atoms share the space.", "Our own script averages the atoms' charges, and gives any maximum of the density on a bond between two like atoms of a non-metal or metalloid to those atoms.", "Electrons between the atoms, as in an electride, count as an atom's unless the density has a maximum there."], "values": {"mean_charges_e": {"Ca": 1.43, "Pd": -0.67, "Cu": -0.09, "Ge": -0.34}, "mean_basin_volumes_Å3": {"Ca": 13.8, "Pd": 20.6, "Cu": 15.2, "Ge": 20.4}}, "structure": {"cell": {"a": 4.216, "c": 10.175}, "sites": [["Ca", "2a", 0, 0, 0], ["Pd", "2c", 0, 0.5, 0.25], ["Cu", "2d", 0, 0.5, 0.75], ["Ge", "4e", 0, 0, 0.3772]], "relaxed_in": "r²SCAN", "starting_structure": "a calculated one from the Alexandria database"}, "ground_state": {"method": "r²SCAN", "program": "our DFT code", "energy_above_hull_meV_per_atom": 13, "magnetic_order": "none"}, "run_times": {"this_property": ["Our DFT code, r²SCAN single point with Bader charges (5 atoms, 972 k-points): 21 s on 4 vCPUs (AMD EPYC)."]}}